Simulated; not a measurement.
{"formula": "Ba2CaPd3O6", "space_group": "Fmmm", "property": "Seebeck coefficient against doping and temperature", "of": {"carriers": "holes"}, "method": {"name": "Boltzmann equation at a constant relaxation time, on HSE06's bands with spin–orbit coupling, as our own script fitted them to its levels and r²SCAN's", "program": "The DFT code and BoltzTraP2 26.3.1", "known_error": "In our only tests with gaps over 1 eV in r²SCAN, on three oxides and TiCoSb, whose gaps reach 2.2 eV, it fell short of all 14 measured coefficients, typically by a third."}, "notes": ["BoltzTraP2 interpolated the bands from 95 k-points that symmetry leaves distinct, and misses further points near the edges by about 3 meV.", "Each mass is that of one parabolic band with as many holes and the same conductivity or Seebeck coefficient.", "The values without an axis are for grains of all orientations side by side.", "While one sign of carrier conducts, the coefficient depends on how the relaxation time changes with energy, and not on its length. The second set of values has scattering in proportion to the density of states, which in doped crystals missed measurements by more, nearly always falling short, and sometimes had the wrong sign.", "The highest power factor is sought among the dopings of 10¹⁷ to 10²¹ per cm³ that give the coefficient the carriers' own sign, and leave the Fermi level within 0.5 eV of the gap.", "Doping only moves the Fermi level in the static crystal's bands, which is crude at 10²¹ per cm³. Phonon drag and polarons are left out, and whether the crystal can be so doped or so heated isn't calculated.", "The remaining notes are on the crystal's structure and ground state.", "In our tests on compounds of Rh, Ir, Pd, Pt or Au with oxygen or a halogen, the gap in r²SCAN was typically 30 to 50% narrower than HSE06's, which may itself be too wide."], "structure": {"cell": {"a": 8.768, "b": 11.472, "c": 15.015}, "sites": [["Ba", "8f", 0.25, 0.25, 0.25], ["Ba", "8h", 0, 0.2319, 0], ["Ca", "8i", 0, 0, 0.3291], ["Pd", "8g", 0.3257, 0, 0], ["Pd", "16n", 0.1584, 0, 0.1516], ["O", "16m", 0, 0.1175, 0.1947], ["O", "32p", 0.1875, 0.1171, 0.3986]], "relaxed_in": "r²SCAN", "starting_structure": "a measured one from the Crystallography Open Database"}, "values": {"net_doping_per_cm3": [1e+18, 1e+19, 1e+20, 1e+21], "seebeck_coefficient_microvolt_per_K": {"300 K": [695, 496, 300, 108], "600 K": [736, 538, 339, 133], "900 K": [752, 553, 354, 148]}, "seebeck_coefficient_with_scattering_by_density_of_states_microvolt_per_K": {"300 K": [647, 450, 257, 98], "600 K": [728, 530, 332, 139], "900 K": [754, 556, 358, 156]}, "seebeck_coefficient_by_axis_microvolt_per_K": {"a": {"300 K": [695, 497, 301, 112], "600 K": [737, 538, 339, 133], "900 K": [752, 554, 354, 148]}, "b": {"300 K": [666, 467, 270, 70], "600 K": [703, 504, 305, 95], "900 K": [723, 524, 325, 117]}, "c": {"300 K": [707, 509, 311, 116], "600 K": [746, 548, 348, 143], "900 K": [759, 561, 361, 155]}}, "conductivity_over_relaxation_time_1e18_per_ohm_m_s": {"300 K": [0.0079, 0.079, 0.77, 6.6], "600 K": [0.0057, 0.057, 0.56, 4.9], "900 K": [0.0044, 0.044, 0.43, 3.7]}, "conductivity_over_relaxation_time_by_axis_1e18_per_ohm_m_s": {"a": {"300 K": [0.012, 0.12, 1.1, 9.8], "600 K": [0.0085, 0.085, 0.84, 7.3], "900 K": [0.0065, 0.065, 0.64, 5.6]}, "b": {"300 K": [0.0038, 0.038, 0.36, 2.5], "600 K": [0.0021, 0.021, 0.21, 1.5], "900 K": [0.0014, 0.014, 0.14, 1.1]}, "c": {"300 K": [0.0082, 0.082, 0.82, 7.4], "600 K": [0.0065, 0.065, 0.64, 5.8], "900 K": [0.0052, 0.052, 0.51, 4.6]}}, "fermi_level_below_the_valence_band_top_eV": {"300 K": [-0.15, -0.09, -0.03, 0.05], "600 K": [-0.35, -0.23, -0.11, 0.03], "900 K": [-0.57, -0.39, -0.21, -0.01]}, "conductivity_mass_in_electron_masses": {"300 K": [3.6, 3.6, 3.6, 4.3], "600 K": [4.9, 4.9, 5.0, 5.8], "900 K": [6.5, 6.5, 6.5, 7.5]}, "seebeck_mass_in_electron_masses": {"300 K": [4.8, 4.8, 4.7, 4.0], "600 K": [3.3, 3.3, 3.2, 2.6], "900 K": [2.5, 2.5, 2.4, 2.0]}, "highest_power_factor_over_relaxation_time_1e10_W_per_m_K2_s": {"300 K": 9.9, "600 K": 10, "900 K": 9.1}, "doping_at_that_power_factor_per_cm3": {"300 K": 4e+20, "600 K": 5e+20, "900 K": 6e+20}, "seebeck_coefficient_at_that_power_factor_microvolt_per_K": {"300 K": 178, "600 K": 197, "900 K": 201}, "gap_of_these_bands_eV": 3.05}, "ground_state": {"method": "r²SCAN", "program": "dft", "energy_above_hull_meV_per_atom": 0, "magnetic_order": "none"}, "notes_on_the_results": {"notes": ["The bands are r²SCAN's, corrected by a fit to HSE06's own levels at 61 k-points. Near the edges the fit misses a point that is left out of it by about 17 meV, on average.", "The bands have a gap of 3.05 eV, against a gap of 1.72 eV in r²SCAN with spin–orbit coupling.", "Within 0.3 eV of their top, the valence bands have maxima at a point near k = (0.3, 1, 0) (2 valleys) and at a point near k = (0.77, 0, 0) (2 valleys, 0.29 eV lower). Here k is in the reciprocal axes of the conventional cell. Near the conduction band's bottom the fit misses one of HSE06's own levels by 61 meV. Valleys with a barrier of under 15 meV between them count as one."]}, "run_times": {"this_property": ["r²SCAN+SOC single point with band energies, 5 runs (24 atoms, 32 k-points): from 23 s (bands at 7 k-points) to 54 s (bands at 38 k-points) on 16 vCPUs (AMD EPYC), summing to 3.6 min.", "Gaussian-process model of a hybrid's correction to the bands, 5 runs: 1 to 3 s each on 4 vCPUs (AMD EPYC), summing to 11 s.", "HSE06+SOC single point with band energies, 9 runs (24 atoms, 16 k-points, bands at 6 k-points, light settings): 91 s to 1.9 min each on 32 vCPUs (AMD EPYC), summing to 16 min.", "BoltzTraP2, band interpolation and Boltzmann transport (24 atoms, 17 bands, 95 irreducible k-points): 6 s on 4 vCPUs (AMD EPYC).", "BoltzTraP2, band interpolation and search for valleys (24 atoms, 17 bands, 95 irreducible k-points): 2 s on 4 vCPUs (AMD EPYC).", "Together these used 9.5 vCPU-hours."]}}